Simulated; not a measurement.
{"formula": "Ca2Pt3Ge4", "space_group": "Cmce", "property": "orbital make-up of the electronic states", "method": {"name": "r²SCAN, with Löwdin's projections of the states", "program": "our DFT code", "known_error": "In our tests on 61 crystals, our DFT code and VASP agreed within 0.05 eV on a centre and 1 point on a share nine times in ten, but another choice of orbitals often changes a share by 10 to 60% of itself, and typically moves a centre by 0.1 eV, or by 0.3 for an early metal's d and 0.7 for a metal's p."}, "notes": ["Our DFT code projects the states on free atoms' orbitals, made orthogonal by Löwdin's method, and our own script averages over energy, so counts and shares are approximate.", "A shell's centre is the mean energy of the middle 80% of its filled states, over all its element's atoms, and its marks are the means around their 10% and 90% points. Its count includes its share of the bonds, so a formally empty shell has one too.", "Energies are from the Fermi level, and states are counted down to −12 eV, or −17 for Ge 4s and Ge 4p. A shell may have gaps between its marks, so its centre is a mean and needn't be a level. Weight in a distant band can pull a mark far out, and the centre too.", "Densities of states are of both spins, and are converged to about 5%, except beside narrow peaks and in dips. Those at the Fermi level are averaged over about 0.1 eV, so beside a steep edge they take in its tail.", "The rest of the states lies in shells that aren't named, such as most elements' outer s, or in no orbital, as between the atoms. Most metals' empty p shells aren't projected on, so their neighbours' counts and shares take in part of that weight.", "The empty d shell of Ca is projected on for the shares, and not for the counts.", "The d shell of Ca is wide enough to take in part of the neighbours' states, so its weight at the Fermi level can be too high.", "These states are calculated without spin–orbit coupling, which would split Pt 5d."], "structure": {"cell": {"a": 5.635, "b": 15.287, "c": 7.591}, "sites": [["Ca", "8f", 0, 0.1072, 0.4079], ["Pt", "4a", 0, 0, 0], ["Pt", "8e", 0.25, 0.2739, 0.25], ["Ge", "8e", 0.25, 0.4384, 0.25], ["Ge", "8f", 0, 0.182, 0.0293]], "relaxed_in": "r²SCAN", "starting_structure": "a calculated one from the Alexandria database"}, "values": {"filled_shells": {"Pt 5d": {"electrons_per_atom": 9.0, "centre_eV": -4.1, "lower_mark_eV": -6.1, "upper_mark_eV": -2.2}, "Ge 4s": {"electrons_per_atom": 1.6, "centre_eV": -8.93, "lower_mark_eV": -11.4, "upper_mark_eV": -2.7}, "Ge 4p": {"electrons_per_atom": 3.0, "centre_eV": -3.67, "lower_mark_eV": -7.3, "upper_mark_eV": -0.7}}, "states_at_the_fermi_level_per_eV_per_atom": 0.39, "mean_states_per_eV_per_atom_in_ranges_from_the_fermi_level": {"−1.5 to 0 eV": 0.4, "−0.3 to 0 eV": 0.31, "0 to 0.3 eV": 0.49, "0 to 1.5 eV": 0.39}, "shares_at_the_fermi_level_percent": {"Ge 4p": 41, "Pt 5d": 27, "Ca 3d": 17, "Ge 4s": 7, "the rest": 8}, "states_at_the_fermi_level_per_eV_per_atom_of_its_element": {"Ca 3d": 0.3, "Pt 5d": 0.32, "Ge 4s": 0.063, "Ge 4p": 0.37}}, "ground_state": {"method": "r²SCAN", "program": "our DFT code", "energy_above_hull_meV_per_atom": 97, "magnetic_order": "none"}, "notes_on_the_results": {"notes": ["Within 1.5 eV of the Fermi level the density of states, per eV and atom and averaged over about 0.1 eV, is highest (0.51) at +0.20 eV. Within 1.5 eV of the Fermi level it is lowest (0.29) at −0.15 eV."]}, "run_times": {"this_property": ["Our DFT code, r²SCAN single point with density of states, 2 runs (18 atoms, 245 k-points, 1,521-point k-mesh for the density of states): 1.7 to 2.0 min each on 16 vCPUs (Intel Xeon).", "Of these, the runs added for the analysis of the shells (methods run: r²SCAN) used 33 vCPU-minutes.", "Of these, the runs added for the analysis of the Fermi level (methods run: r²SCAN) used 28 vCPU-minutes.", "A calculation may also rest on runs that weren't added for it."]}}